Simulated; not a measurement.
{"title": "Br• breaking the Ge–Ge back bond of (*Ge)₃GeCl, on Ge(111), with one Cl on each top Ge atom", "sort": "a radical's attack on a back bond", "process": "chemical etching, by neutral molecules or atoms in a vacuum, with no ions, light or solvent", "equation": "(*Ge)₃GeCl + Br(g) → (*Ge)₂GeBrCl + *Ge•", "notation": "A star marks an atom that is bound to the rest of the solid, a dot a dangling bond, and (g) one molecule or atom in the gas.", "surface": "Ge(111), with one Cl on each top Ge atom.", "molecules": ["Br, bromine atom"], "series": [{"series": "A radical breaks one of a surface atom's bonds (the surface: Ge(111), with one Cl on each top Ge atom; the site: 1; the bond: to *Ge (a back bond); the atom's end groups: Cl; the atom's bonds to the solid: 3; the atom that the radical attacks: the reacting one)", "what_changes": "the etchant", "here": "Br"}, {"series": "A radical breaks one of a surface atom's bonds (the etchant: Br; the atom's end groups: Cl; the atom's bonds to the solid: 3; the atom that the radical attacks: the reacting one; the kind of bond: one to the solid)", "what_changes": "the surface and its site", "here": "Ge(111), with one Cl on each top Ge atom; site 1; (*Ge)₃GeCl; bond to *Ge (a back bond)"}, {"series": "A radical breaks one of a surface atom's bonds (the etchant: Br; the surface: Ge(111), with one Cl on each top Ge atom; the site: 1; the atom's end groups at first: Cl; the atom that the radical attacks: the reacting one; the kind of bond: one to the solid; the earlier steps' gas: Cl₂)", "what_changes": "the number of earlier steps on that atom", "here": "0, (*Ge)₃GeCl, bond to *Ge (a back bond)"}], "method": {"slab": "The slab was cut from the bulk crystal, with 3 bilayers and an H-capped back. The lowest bilayer and its H are held. For this record DFT relaxed all but the 27 held atoms of the slab's 72 (Ge₅₄H₉Cl₉), in a periodic cell of 12.00 by 12.00 Å at 120° (1.25 nm²) that is 27.5 Å high.", "dft": "Plane-wave PAW DFT, with a cutoff of 510 eV (around which the plane waves fade out), a 2×2 mesh of k-points shifted from Γ by 0.5 and 0.5 of a step, Gaussian smearing of 0.01 eV and a dipole correction. Each gas is one molecule in a box, at the same cutoff. Structures were converged on r²SCAN+rVV10's own forces, to 0.03 eV/Å unless a doubt says otherwise, by our optimiser, in which a learned potential only chooses the next point. Each energy is then a single point with a search for lower electronic states, magnetic ones included. The values in HSE06-D3(BJ), rev-vdW-DF2 and RPBE are such single points on r²SCAN+rVV10's structures, and not those methods' own minima or saddles. RPBE has no dispersion term, so can put a state that dispersion binds, as it does a large adsorbed molecule, far too high.", "search": "Paths were searched with the potential PET-MAD (PET-MAD-S 1.6, learned from r²SCAN without spin), with D3(BJ) added. From 3 choices of reacting atoms it relaxed 108 poses with the bonds half made, tried to climb from 17 of them to saddles, and drove the bonds from 10 other starts, and found 3 paths, repeats included. 4 of the lowest paths were then tried in DFT. The record gives one that runs downhill from the gas if there is one, and otherwise the lowest, preferring those without side reactions. Each saddle has a negative curvature in DFT, and was followed down on both sides. A lower path, or another reaction altogether, may exist. Any barrier between the gas and the path's start wasn't searched for in DFT. Beside those counts, a second search from 34 new starts, with another learned potential, offered DFT two further paths. The path that is given came from it. Paths that begin after some other reaction were refused. That was so for 7 of the first search's tries, so another reaction may come first. The lowest product was also sought by a second search, from new starts. Products with no other broken bond were also sought from every side of the bond. In a further try DFT led the etchant to the bond along 5 open lines, which PET-MAD had helped to choose. On a line, one of the etchant's atoms was held near points 0.2 Å apart while the rest relaxed roughly, and was then let go. Saddles were sought freely from the humps of any line that ended as asked. Of 5 starts, 4 gave the step's new bonds with no other change, and 1 took the etchant to another atom or bond. On 3 lines of the former, the saddle that was found led elsewhere. DFT then repeated 3 refused starts, from this try or the earlier searches, with the same step at any atom that is equivalent by symmetry now counting. That gave no whole path that could be used.", "zero_point_terms": "They are harmonic, from the vibrations of 9 atoms at and around the reacting bonds, with all the others held.", "warnings": "The optimiser's points go through the program's interface for dynamics, which can warn of a trajectory's energy whenever the search jumps to an unrelated structure. A real change of electronic state at a given structure shows against its single point, and is then listed as a doubt."}, "known_errors": ["For five abstractions of H from silanes and germane by H or Br atoms in the gas, whose measured activation energies are 0.03 to 0.22 eV, r²SCAN+rVV10 and HSE06-D3(BJ) gave no barrier, and CCSD(T) on r²SCAN+rVV10's paths was 67% too low, so all missed our mark. The highest step of one atom's removal didn't predict the measured activation energies of eight whole etches of Si and SiO₂, and missed our mark. Three of those, all by halogens or their atoms, had a stage for which no path to a stable product was found, and the other five were off by 0.8 eV on average (about 80%).", "In a random 44 steps with a whole barrier, a harder search from another seed moved that by a mean 0.04 eV (3%), and lowered no highest saddle by over 0.05 eV, but in two it found only a barrier 0.3 or 0.5 eV (5 or 48%) higher. Of eight with a partial or stray path, it lowered one by 1.05 eV (75% of those barriers' mean). Of 11 with no barrier, it gave a saddle in one. ", "Energies are electronic ones, extrapolated to no smearing, with no zero-point, thermal or entropy terms and no spin–orbit coupling. They hold for this slab and coverage, and the slab's size wasn't varied for this case."], "doubts": ["Semilocal DFT spreads an unpaired electron too widely, which usually lowers a radical's barriers, and can remove them.", "Spin–orbit coupling is left out. It lowers a free halogen atom more than a bound one, so energies from the gas are too low, slightly for Cl and most for I.", "Some of these results are doubtful; see the notes after them."], "reacting_bonds": {"mechanism_searched": "The radical binds to the reacting Ge atom, and the bond parts. An attack on the bond's other atom is another step.", "site_and_mechanism": "directly", "bonds_to_form": ["Ge46–Br73"], "bonds_to_break": ["Ge46–Ge39"]}, "outcome": "Two saddles were found on the path. The etchant first binds elsewhere (Ge47–Br73), so the path starts from there.", "values": [{"quantity": "barrier, on a path where the etchant first binds elsewhere", "definition": "The energy of saddle 2 less that of intermediate 1. It's the path's largest rise from a minimum to a later saddle. Each method takes its own largest such value, among the sound states that it calculated, so in HSE06-D3(BJ) it's from the adsorbed complex to saddle 2; and in RPBE it's from the adsorbed complex to saddle 1.", "eV": {"r²SCAN+rVV10": 0.81, "HSE06-D3(BJ)": 0.97, "rev-vdW-DF2": 0.26, "RPBE": 0.5}, "agreement": "The slab's 3 methods with dispersion span 0.71 eV, or 88% of r²SCAN+rVV10's value.", "zero_point_term_to_add_eV": {"r²SCAN+rVV10": -0.04}}, {"quantity": "saddle's energy from the gas, on a path where the etchant first binds elsewhere", "definition": "The energy of saddle 2 less that of the reactants apart. It's negative where the saddle lies below the gas's level. Each method takes its own largest such value, among the sound states that it calculated, so in RPBE it's from the reactants apart to saddle 1.", "eV": {"r²SCAN+rVV10": 0.53, "HSE06-D3(BJ)": 0.77, "rev-vdW-DF2": -0.28, "RPBE": 0.48}, "agreement": "The slab's 3 methods with dispersion disagree on the sign, and span 1.05 eV, or 198% of r²SCAN+rVV10's value. RPBE, without dispersion, has the same sign as r²SCAN+rVV10.", "zero_point_term_to_add_eV": {"r²SCAN+rVV10": -0.03}}, {"quantity": "reverse barrier, with further reactions", "definition": "The energy of saddle 2 less that of the path's end. It's the largest such rise on the way back from the path's end. Each method takes its own largest such value, among the sound states that it calculated, so in RPBE it's from the path's end to saddle 1. It isn't that of the equation as written, since other bonds have changed too (in the path's end, Ge40–Ge46 parted).", "eV": {"r²SCAN+rVV10": 0.2, "HSE06-D3(BJ)": 0.26, "rev-vdW-DF2": 0.26, "RPBE": 0.54}, "agreement": "The slab's 3 methods with dispersion span 0.06 eV, or 30% of r²SCAN+rVV10's value.", "zero_point_term_to_add_eV": {"r²SCAN+rVV10": 0.0}}, {"quantity": "largest rise, on a path where the etchant first binds elsewhere", "definition": "Each method's own largest rise from one state to a later one, between the reactants and the products, among the states that it calculated. In r²SCAN+rVV10 it's from intermediate 1 to saddle 2.", "eV": {"r²SCAN+rVV10": 0.81, "HSE06-D3(BJ)": 0.97, "rev-vdW-DF2": 0.26, "RPBE": 0.5}, "agreement": "The slab's 3 methods with dispersion span 0.71 eV, or 88% of r²SCAN+rVV10's value.", "zero_point_term_to_add_eV": {"r²SCAN+rVV10": -0.04}}, {"quantity": "adsorption energy", "definition": "The energy of the adsorbed complex less that of the reactants apart. It's negative where the gas binds, before it reacts. Only places near the reacting sites were searched.", "eV": {"r²SCAN+rVV10": -0.23, "HSE06-D3(BJ)": -0.21, "rev-vdW-DF2": -0.3, "RPBE": -0.02}, "agreement": "The slab's 3 methods with dispersion agree on the sign, and span 0.09 eV, or 39% of r²SCAN+rVV10's value.", "zero_point_term_to_add_eV": {"r²SCAN+rVV10": 0.0}}, {"quantity": "reaction energy, with further reactions", "definition": "The energy of the path's end less that of the reactants apart. It's negative where the step releases energy. The product is the minimum in which this path ends, and may not be the lowest. It isn't that of the equation as written, since other bonds have changed too (in the path's end, Ge40–Ge46 parted).", "eV": {"r²SCAN+rVV10": 0.33, "HSE06-D3(BJ)": 0.51, "rev-vdW-DF2": -0.53, "RPBE": -0.06}, "agreement": "The slab's 3 methods with dispersion disagree on the sign, and span 1.04 eV, or 315% of r²SCAN+rVV10's value. RPBE, without dispersion, has the opposite sign to r²SCAN+rVV10.", "zero_point_term_to_add_eV": {"r²SCAN+rVV10": -0.03}}, {"quantity": "reaction energy to the lowest product found"}], "notes": ["The first search's path had its top at +0.53 eV from the reactants apart in r²SCAN+rVV10, and a saddle at which none of the step's bonds was clearly changing. So the search was repeated from another seed. That gave a path whose saddles and end reach +0.49 eV, and whose end, which may be no minimum or may have reacted further, lies at -0.01 eV. It was less sound or not clearly better, so this record gives the first. The first's end lies at +0.33 eV.", "HSE06-D3(BJ)'s values are less sure, since the program warned of saddle 2 (dispersion reference change)."], "states": {"about": "All of these are r²SCAN+rVV10's, unless a key names another method. An atom's number is its place in the cell, and a bonded neighbour is any atom within about 1.3 times the sum of the covalent radii, which at a saddle can be a mere contact. Energies count from the surface before the step, with any arriving gas far away. An imaginary wavenumber is from DFT's curvature along a direction that the optimiser's model gave, so its size is a lower limit. Bader's charges are left out where their basins were doubtful, and on a slab with covalent bonds between like atoms, where their signs can mislead. Löwdin's are on another scale, and are too positive by the electrons that their orbitals miss, as their mean shows. Atoms' moments are Hirshfeld's. A slab's gap and edges are those of the whole thin slab at its k-points, surface states and underside included, so they aren't the material's own. Those points omit Γ, so they can overstate even the slab's gap, and serve only to compare states. The dipole is the whole cell's, and is positive where its positive end is on top.", "in_order": [{"state": "the surface before the step", "is": "a minimum", "lengths_Å": {"Ge46–Ge39": 2.44}, "bonded_neighbours_Å": {"Ge39": "Ge54 2.44, Ge46 2.44, Ge48 2.44, Ge30 2.45", "Ge46": "Cl64 2.15, Ge40 2.44, Ge39 2.44, Ge37 2.44"}, "loewdin_charges_e": {"Ge39": -0.02, "Ge46": 0.34, "mean of all atoms": 0.03}, "gap_eV": {"r²SCAN+rVV10": 1.37, "HSE06-D3(BJ)": 1.73}, "band_edges_from_the_vacuum_eV": {"r²SCAN+rVV10": {"highest_filled": -6.27, "lowest_empty": -4.9}, "HSE06-D3(BJ)": {"highest_filled": -6.52, "lowest_empty": -4.79}}, "dipole_e_Å": -1.16}, {"state": "the arriving gas", "is": "an atom of Br", "bonded_neighbours_Å": {"Br73": "none"}, "loewdin_charges_e": {"Br73": 0.01, "mean of all atoms": 0.01}, "moments_muB": {"molecule": 1.0, "Br73": 1.0}}, {"state": "the adsorbed complex", "is": "a minimum off the path, the lowest that was found with the gas whole, which may lie at another site", "energy_eV": -0.23, "lengths_Å": {"Br73–Cl64": 2.98, "Br73–Cl68": 3.76}, "bonded_neighbours_Å": {"Cl64": "Ge46 2.18", "Cl68": "Ge50 2.15", "Br73": "none"}, "loewdin_charges_e": {"Cl64": -0.15, "Cl68": -0.18, "Br73": -0.09, "mean of all atoms": 0.03}, "moments_muB": {"cell": 1.0, "Br73": 0.84}, "gap_eV": {"r²SCAN+rVV10": 0.19, "HSE06-D3(BJ)": 0.75}, "dipole_e_Å": -1.35}, {"state": "the path's start", "is": "a minimum", "energy_eV": -0.21, "lengths_Å": {"Ge46–Br73": 3.28, "Ge46–Ge39": 2.44}, "other_bonds_since_the_reactants": "Ge47–Br73 formed"}, {"state": "saddle 1", "is": "a saddle", "energy_eV": -0.18, "lengths_Å": {"Ge46–Br73": 2.81, "Ge46–Ge39": 2.51}, "angles_deg": {"Ge39–Ge46–Br73": 164}, "imaginary_wavenumber_per_cm": 52, "bonded_neighbours_Å": {"Ge39": "Ge30 2.43, Ge48 2.44, Ge54 2.46, Ge46 2.51", "Ge46": "Cl64 2.17, Ge37 2.45, Ge40 2.48, Ge39 2.51, Br73 2.81", "Br73": "Ge47 2.61, Ge46 2.81"}, "loewdin_charges_e": {"Ge39": -0.04, "Ge46": 0.37, "Br73": -0.2, "mean of all atoms": 0.03}, "gap_eV": {"r²SCAN+rVV10": 0.0, "HSE06-D3(BJ)": 0.0}, "dipole_e_Å": -1.28, "other_bonds_since_the_reactants": "Ge47–Br73 formed"}, {"state": "intermediate 1", "is": "a minimum", "energy_eV": -0.28, "lengths_Å": {"Ge46–Br73": 2.41, "Ge46–Ge39": 2.66}, "bonded_neighbours_Å": {"Ge39": "Ge48 2.44, Ge30 2.45, Ge54 2.47, Ge46 2.66", "Ge46": "Cl64 2.20, Br73 2.41, Ge37 2.46, Ge40 2.51, Ge39 2.66", "Br73": "Ge46 2.41"}, "loewdin_charges_e": {"Ge39": -0.04, "Ge46": 0.42, "Br73": -0.18, "mean of all atoms": 0.03}, "gap_eV": {"r²SCAN+rVV10": 0.0, "HSE06-D3(BJ)": 0.0}, "dipole_e_Å": -1.24}, {"state": "saddle 2", "is": "a saddle", "energy_eV": 0.53, "lengths_Å": {"Ge46–Br73": 2.33, "Ge46–Ge39": 3.77}, "angles_deg": {"Ge39–Ge46–Br73": 146}, "imaginary_wavenumber_per_cm": 50, "bonded_neighbours_Å": {"Ge39": "Ge48 2.49, Ge30 2.49, Ge54 2.52", "Ge46": "Cl64 2.19, Br73 2.33, Ge37 3.00", "Br73": "Ge46 2.33"}, "loewdin_charges_e": {"Ge39": -0.01, "Ge46": 0.48, "Br73": -0.11, "mean of all atoms": 0.03}, "gap_eV": {"r²SCAN+rVV10": 0.0, "HSE06-D3(BJ)": 0.0}, "dipole_e_Å": -1.13, "other_bonds_since_the_reactants": "Ge40–Ge46 parted"}, {"state": "the path's end", "is": "a minimum", "energy_eV": 0.33, "lengths_Å": {"Ge46–Br73": 2.32, "Ge46–Ge39": 4.19}, "bonded_neighbours_Å": {"Ge39": "Ge30 2.48, Ge48 2.49, Ge54 2.51", "Ge46": "Cl64 2.20, Br73 2.32", "Br73": "Ge46 2.32"}, "loewdin_charges_e": {"Ge39": -0.04, "Ge46": 0.51, "Br73": -0.13, "mean of all atoms": 0.03}, "gap_eV": {"r²SCAN+rVV10": 0.0, "HSE06-D3(BJ)": 0.0}, "dipole_e_Å": -1.09, "other_bonds_since_the_reactants": "Ge37–Ge46 and Ge40–Ge46 parted"}]}, "structures": {"about": "Positions in Å of the reacting groups and the atoms that hold them, with the vacuum along +z. The minima and saddles are r²SCAN+rVV10's. The slab is periodic in its plane, so two bonded atoms may be printed a cell apart.", "the path's start": "Ge30 4.00 4.61 11.57; Ge37 2.02 8.10 14.15; Ge39 4.04 4.59 13.99; Ge40 6.00 8.08 14.15; Ge46 3.99 6.85 14.89; Ge47 2.13 10.32 15.28; Ge48 6.01 3.42 14.81; Ge54 2.04 3.44 14.80; Cl64 4.00 6.24 16.96; Br73 3.70 9.41 16.93", "saddle 1": "Ge30 4.00 4.61 11.62; Ge37 2.00 8.08 14.13; Ge39 4.04 4.69 14.05; Ge40 6.01 8.09 14.15; Ge46 3.98 6.98 15.05; Ge47 2.09 10.33 15.15; Ge48 5.99 3.45 14.82; Ge54 2.05 3.48 14.80; Cl64 4.01 6.03 17.00; Br73 3.73 9.16 16.81", "saddle 2": "Ge30 4.01 4.61 11.70; Ge37 2.02 8.05 14.16; Ge39 4.02 5.00 14.16; Ge40 5.74 7.87 14.20; Ge46 3.71 7.83 16.63; Ge47 1.94 10.44 14.73; Ge48 5.96 3.57 14.80; Ge54 2.07 3.53 14.82; Cl64 4.03 5.71 17.06; Br73 3.86 8.47 18.87", "the path's end": "Ge30 4.01 4.62 11.70; Ge37 2.02 8.14 14.14; Ge39 4.01 5.01 14.16; Ge40 5.67 7.85 14.11; Ge46 2.86 7.73 17.13; Ge47 1.96 10.52 14.75; Ge48 5.93 3.57 14.81; Ge54 2.09 3.54 14.83; Cl64 4.38 6.14 17.28; Br73 2.59 8.16 19.40"}, "notes_on_the_results": {"doubts": ["The program warned of the electronic state or energy of the lowest product (changed spin).", "The program warned of the lowest product in RPBE (changed spin).", "By the path's end, Ge37–Ge46 and Ge40–Ge46 parted too. The equation doesn't show that, and the energies include it.", "In the path's start, saddle 1, intermediate 1, saddle 2 and the path's end the total moment doesn't fit the number of electrons, since levels are partly filled over the k-points. That is no true spin state of one reacting site.", "At saddle 2 none of the step's own bonds is clearly forming or breaking: each is either well beyond a bond's length or little changed by the unstable mode, in which Ge46 moves most. So it's either a very loose saddle or that of another motion on the way, such as a group's turning. Values that rest on it are this path's, and a better path may lie lower."]}, "run_times": ["search for the step's paths with the learned potential PET-MAD and D3(BJ), 2 runs (73 atoms): 1,537 to 1,993 s each on 16 vCPUs (AMD EPYC, Intel Xeon).", "starts for a second search with the learned potential PET-MAD and D3(BJ), 2 runs (73 atoms): 124 to 187 s each on 8 vCPUs (AMD EPYC).", "searches for saddles and their ends with a learned potential, and not DFT, 2 runs (73 atoms): 95 to 115 s each on one shared H100.", "single points on a second search's paths with the learned potential PET-MAD and D3(BJ), 2 runs (73 atoms): 29 s each on 4 vCPUs (AMD EPYC, Intel Xeon).", "r²SCAN+rVV10 relaxation, with the learned potential PET-MAD choosing the steps, 7 runs (72 to 73 atoms): 47 to 3,584 s each on 16 vCPUs (AMD EPYC, Intel Xeon, Intel Xeon Platinum 8488C).", "r²SCAN+rVV10 single point, with a search for lower electronic states, 17 runs (72 to 73 atoms): 97 to 1,057 s each on 16 vCPUs (AMD EPYC, AMD EPYC 9755, Intel Xeon, Intel Xeon 6975P-C, Intel Xeon Platinum 8488C).", "r²SCAN+rVV10 relaxation of a molecule in the DFT code, with the learned potential PET-MAD choosing the steps (1 atoms): 67 s on 8 vCPUs (AMD EPYC).", "r²SCAN+rVV10 single point of a molecule in the DFT code, with a search for lower electronic states (1 atoms): 63 s on 8 vCPUs (AMD EPYC).", "r²SCAN+rVV10 search for saddles and their ends in the DFT code, with the learned potential PET-MAD choosing the steps, 3 runs (73 atoms): 9,342 to 19,206 s each on 16 vCPUs (AMD EPYC, Intel Xeon, Intel Xeon 6975P-C).", "search for the lowest product with the learned potential PET-MAD and D3(BJ) (73 atoms): 100 s on 16 vCPUs (Intel Xeon).", "first guesses at the step's saddles with the learned potential PET-MAD and D3(BJ) (73 atoms): 129 s on 16 vCPUs (Intel Xeon).", "relaxations with a learned potential, and not DFT (73 atoms): 31 s on one shared H100.", "checks of the proposed structures with the learned potential PET-MAD and D3(BJ) (73 atoms): 10 s on 8 vCPUs (Intel Xeon).", "rev-vdW-DF2 single point, with a search for lower electronic states, 2 runs (72 to 73 atoms): 63 to 130 s each on 16 vCPUs (AMD EPYC).", "RPBE single point, with a search for lower electronic states, 2 runs (72 to 73 atoms): 58 to 178 s each on 16 vCPUs (AMD EPYC).", "HSE06-D3(BJ) single point, with a search for lower electronic states (73 atoms): 34 s on one H100.", "rev-vdW-DF2 single point of a molecule in the DFT code, with a search for lower electronic states (1 atoms): 55 s on 8 vCPUs (AMD EPYC).", "RPBE single point of a molecule in the DFT code, with a search for lower electronic states (1 atoms): 26 s on 8 vCPUs (AMD EPYC).", "HSE06-D3(BJ) single point of a molecule in the DFT code, with a search for lower electronic states (1 atoms): 24 s on 8 vCPUs (AMD EPYC).", "HSE06-D3(BJ) single point, with a search for lower electronic states (72 atoms): 20 s on one H200.", "rev-vdW-DF2 single points on 5 structures in the DFT code, with a search for lower electronic states (73 atoms): 586 s on 16 vCPUs (AMD EPYC).", "RPBE single points on 5 structures in the DFT code, with a search for lower electronic states (73 atoms): 550 s on 16 vCPUs (AMD EPYC).", "HSE06-D3(BJ) single points on 5 structures in the DFT code, with a search for lower electronic states (73 atoms): 121 s on one H100.", "r²SCAN+rVV10 force constants by finite differences in the DFT code, 11 runs (72 to 73 atoms): 492 to 3,414 s each on 16 vCPUs (AMD EPYC, AMD EPYC 9755, Intel Xeon, Intel Xeon 6975P-C).", "r²SCAN+rVV10 force constants by finite differences in the DFT code (1 atoms): 67 s on 8 vCPUs (AMD EPYC).", "rev-vdW-DF2 single points on 4 structures in the DFT code, with a search for lower electronic states (73 atoms): 725 s on 16 vCPUs (Intel Xeon 6975P-C).", "RPBE single points on 4 structures in the DFT code, with a search for lower electronic states (73 atoms): 826 s on 16 vCPUs (Intel Xeon 6975P-C).", "HSE06-D3(BJ) single points on 4 structures in the DFT code, with a search for lower electronic states (73 atoms): 108 s on one H100.", "search for open lines to the bond with the learned potential PET-MAD and D3(BJ) (73 atoms): 215 s on 16 vCPUs (Intel Xeon).", "r²SCAN+rVV10 search for a direct attack in the DFT code, with the learned potential PET-MAD choosing the steps, 8 runs (73 atoms): 3,206 to 8,943 s each on 16 vCPUs (AMD EPYC 9755, Intel Xeon 6975P-C).", "search for an intact product with the learned potential PET-MAD and D3(BJ) (73 atoms): 289 s on 16 vCPUs (Intel Xeon)."]}